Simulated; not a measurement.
{"formula": "Zr3Pt4Sb4", "space_group": "I-42m", "property": "phonon spectrum", "method": {"name": "harmonic phonons by finite displacements in r²SCAN", "program": "The DFT code for the forces and phonopy 4.13 for the interpolation, with our own scripts for the force constants and sums", "known_error": "In our tests of r²SCAN on insulators without moments, the highest optical frequency at Γ, without any longitudinal shift, was typically 1.3% from the measured one (91 crystals) and the entropy at 298 K 1.2% (62), with nine in ten within about 6 and 4%, but one soft polar mode was 30% too low."}, "notes": ["The force constants are from frozen waves at 4 distinct wavevectors, on a superlattice that is at least 12 Å across.", "The LO–TO splitting is from Born charges and ε∞ found by perturbation theory with r²SCAN.", "The sums over the modes are given whether or not the crystal survives to each temperature, and leave out anharmonicity and thermal expansion.", "An instability between the calculated wavevectors could be missed, as could a weak one to a uniform strain.", "The Debye temperature is that of a Debye spectrum with the same mean frequency, and can lie far from the usual one, which rests on the sound waves.", "The dispersion's lines are in the reciprocal axes of the conventional cell, and run from Γ up to the wave that doubles the primitive cell. A point with * is interpolated, which is least sure for the lowest branches, and can make a real mode imaginary. At ζ = 0 the longitudinal modes have their shift for that direction.", "Wavevectors q are in the reciprocal axes of the conventional cell.", "The values leave out spin–orbit coupling.", "The remaining notes are on the crystal's structure and ground state.", "The gap in r²SCAN is typically 20 to 30% too narrow, by our tests.", "With spin–orbit coupling a gap in r²SCAN is usually too narrow, so it needn't be nearer the real one than the gap without."], "structure": {"cell": {"a": 6.381, "c": 12.537}, "sites": [["Zr", "2a", 0, 0, 0], ["Zr", "4d", 0, 0.5, 0.25], ["Pt", "8i", 0.2355, 0.2355, 0.1307], ["Sb", "4c", 0, 0.5, 0], ["Sb", "4e", 0, 0, 0.2659]], "relaxed_in": "r²SCAN", "starting_structure": "a calculated one from the Open Quantum Materials Database"}, "values": {"has_imaginary_modes": false, "highest_frequency_cm-1": 232, "optical_frequencies_at_gamma_cm-1": [92, 92, 97, 97, 101, 103, 111, 112, 112, 116, 126, 130, 130, 131, 143, 143, 156, 159, 167, 167, 171, 204, 204, 206, 206, 222, 222, 225, 232, 232], "frequencies_at_zone_boundary_cm-1": {"q = (0, 0, 1)": [53, 53, 67, 67, 87, 92, 95, 96, 96, 104, 114, 114, 127, 132, 132, 136, 136, 142, 144, 147, 147, 165, 165, 165, 209, 212, 212, 218, 218, 218, 224, 231, 231], "q = (1/2, 0, 1/2)": [54, 64, 66, 71, 82, 88, 92, 99, 100, 111, 113, 117, 117, 121, 129, 135, 143, 154, 156, 157, 160, 161, 173, 178, 202, 204, 208, 214, 217, 219, 219, 228, 229], "q = (1/2, 1/2, 0)": [59, 67, 71, 74, 77, 77, 83, 89, 104, 113, 118, 119, 119, 127, 138, 143, 150, 156, 161, 164, 164, 167, 180, 183, 196, 199, 202, 205, 212, 220, 222, 224, 228]}, "dispersion_cm-1": {"(ζ, 0, 0)": {"ζ = 0": [0, 0, 0, 92, 92, 97, 97, 101, 103, 111, 112, 112, 116, 126, 130, 130, 131, 143, 143, 156, 159, 167, 171, 173, 204, 204, 206, 213, 222, 223, 225, 232, 232], "ζ = 1/2*": [58, 60, 66, 73, 82, 89, 90, 95, 105, 110, 112, 114, 118, 123, 129, 137, 138, 152, 156, 158, 159, 166, 175, 177, 199, 204, 209, 213, 216, 219, 222, 227, 230], "ζ = 1": [53, 53, 67, 67, 87, 92, 95, 96, 96, 104, 114, 114, 127, 132, 132, 136, 136, 142, 144, 147, 147, 165, 165, 165, 209, 212, 212, 218, 218, 218, 224, 231, 231]}, "(ζ, ζ, 0)": {"ζ = 0": [0, 0, 0, 92, 92, 97, 97, 101, 103, 111, 112, 112, 116, 126, 130, 130, 131, 143, 143, 156, 159, 167, 171, 173, 204, 204, 206, 213, 222, 223, 225, 232, 232], "ζ = 1/4*": [38, 43, 73, 79, 80, 84, 92, 98, 104, 113, 113, 114, 117, 123, 127, 141, 142, 152, 155, 156, 163, 169, 172, 176, 199, 205, 208, 214, 216, 216, 225, 227, 230], "ζ = 1/2": [59, 67, 71, 74, 77, 77, 83, 89, 104, 113, 118, 119, 119, 127, 138, 143, 150, 156, 161, 164, 164, 167, 180, 183, 196, 199, 202, 205, 212, 220, 222, 224, 228]}, "(0, 0, ζ)": {"ζ = 0": [0, 0, 0, 92, 92, 97, 97, 101, 103, 111, 112, 112, 116, 126, 130, 130, 131, 143, 143, 156, 165, 167, 167, 171, 204, 206, 206, 212, 222, 222, 226, 232, 232], "ζ = 1/2*": [31, 31, 54, 83, 83, 96, 96, 97, 97, 112, 112, 115, 118, 130, 132, 134, 134, 144, 144, 151, 152, 165, 166, 166, 208, 208, 212, 217, 221, 221, 221, 232, 232], "ζ = 1": [53, 53, 67, 67, 87, 92, 95, 96, 96, 104, 114, 114, 127, 132, 132, 136, 136, 142, 144, 147, 147, 165, 165, 165, 209, 212, 212, 218, 218, 218, 224, 231, 231]}}, "density_of_states": {"bin_width_cm-1": 20, "percent_of_modes": [0, 1, 4, 8, 12, 13, 10, 13, 11, 1, 16, 10]}, "mean_frequency_cm-1": 145, "mean_frequency_by_element_cm-1": {"Zr": 191, "Pt": 113, "Sb": 141}, "debye_temperature_of_the_mean_frequency_K": 277, "widest_gap_cm-1": 13, "branch_groups": [{"branches": 24, "range_cm-1": [0, 183], "kinetic_energy_percent": {"Pt": 46, "Sb": 44}}, {"branches": 9, "range_cm-1": [196, 232], "kinetic_energy_percent": {"Zr": 74, "Sb": 15, "Pt": 11}}], "zero_point_energy_meV_per_atom": 26.9, "vibrational_free_energy_meV_per_atom": {"50 K": 26, "100 K": 22, "200 K": 0, "298 K": -32, "600 K": -176, "1000 K": -427}, "vibrational_entropy_J_per_K_mol_atoms": {"50 K": 4.1, "100 K": 13.1, "200 K": 27.3, "298 K": 36.6, "600 K": 53.6, "1000 K": 66.2}, "isochoric_heat_capacity_J_per_K_mol_atoms": {"50 K": 8.5, "100 K": 17.4, "200 K": 22.6, "298 K": 23.8, "600 K": 24.7, "1000 K": 24.8}, "isochoric_specific_heat_at_298_K_J_per_g_K": 0.17, "mean_on_site_force_constant_N_per_m": {"Zr": 207, "Pt": 169, "Sb": 157}, "rms_displacement_along_one_axis_at_298_K_Å": {"Zr": 0.065, "Pt": 0.07, "Sb": 0.072}, "rms_displacement_along_one_axis_at_0_K_Å": {"Zr": 0.033, "Pt": 0.03, "Sb": 0.034}, "rms_displacement_by_axis_at_298_K_Å": {"Zr": {"c": 0.066, "perpendicular to c": 0.065}, "Pt": {"c": 0.071, "perpendicular to c": 0.07}, "Sb": {"c": 0.071, "perpendicular to c": 0.072}}}, "ground_state": {"method": "r²SCAN", "program": "dft", "energy_above_hull_meV_per_atom": 0, "magnetic_order": "none"}, "notes_on_the_results": {"notes": ["The optical frequencies at Γ are without the shift of the longitudinal modes, which takes none above the highest.", "The zone's boundary is listed only where a wave doubles the cell. The softest mode there has 55% of its kinetic energy on Pt, 29% on Sb and 16% on Zr, and moves the atoms mostly perpendicular to c."]}, "run_times": {"this_property": ["r²SCAN single point (11 atoms, 128 k-points): 19 s on 4 vCPUs (AMD EPYC).", "r²SCAN single point, 45 runs: from 14 s (11 atoms, 128 k-points) to 42 s (22 atoms, 64 k-points) on 16 vCPUs (AMD EPYC), summing to 21 min.", "r²SCAN DFPT permittivity and Born charges with their ground state (11 atoms, 75 k-points, further k-points of its own for the field's response): 32 s on 16 vCPUs (AMD EPYC).", "phonopy, phonon spectrum and thermal properties from given force constants (11 atoms): 2 s on 4 vCPUs (AMD EPYC).", "phonopy, phonon density of states from given force constants (11 atoms): 2 s on 4 vCPUs (AMD EPYC).", "phonopy, phonon dispersion from given force constants (11 atoms): 1 s on 4 vCPUs (AMD EPYC).", "Together these used 5.8 vCPU-hours."]}}